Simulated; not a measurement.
{"series": "Ions by the loss of Me from SiMe₃₋ₙFₙ, in the gas", "what_changes": "the number of Me ligands that F replaces, n", "about": "These values are gathered from the members' own records, and the series may have further members that aren't given here. A pair of members is compared in the methods that have both. The methods disagree on it if two put it in opposite orders, each by more than any stated margin, and it's otherwise too close to tell if one is within that margin. Signs are counted likewise. A percentage is null where the mean size is within the margin. Agreement between methods doesn't show that they're right.", "quantities": [{"quantity": "the threshold at 0 K of dissociative attachment, with the electron on what is lost, in eV", "methods_and_checks": ["A threshold is the least energy that an electron has to bring for the parts at rest, with no barrier or resonance calculated, and a negative one means that the step gives out energy. Single points in PySCF, in a triple-zeta basis with diffuse functions (quadruple zeta for CCSD(T)), on ωB97X-D3(BJ) structures, with a shared spin–orbit shift and, unless the value is vertical, zero-point energy. A member may never have been made. Each ion has the lowest form that any start reached. Other isomers weren't searched for, and may lie lower. Thresholds of attachment aren't checked against measurements."], "members": [{"member": "e⁻ + SiMe3 → SiMe2 + CH3⁻", "ωB97M-V": 2.52, "PBE0-D3(BJ)": 2.91, "r²SCAN-D4": 2.93, "B2GP-PLYP-D3(BJ)": 2.73, "CCSD(T)": 2.59}, {"member": "e⁻ + SiMe2F → SiMeF + CH3⁻", "ωB97M-V": 2.16, "PBE0-D3(BJ)": 2.57, "r²SCAN-D4": 2.61, "B2GP-PLYP-D3(BJ)": 2.4, "CCSD(T)": 2.25}, {"member": "e⁻ + SiMeF2 → SiF2 + CH3⁻", "ωB97M-V": 1.58, "PBE0-D3(BJ)": 2.02, "r²SCAN-D4": 2.07, "B2GP-PLYP-D3(BJ)": 1.84, "CCSD(T)": 1.7}], "agreement": {"margin": 0.05, "all methods": {"on_each_member's_sign": {"agree": 3, "disagree": 0}, "on_each_pair's_order": {"agree": 3, "disagree": 0}}, "PBE0-D3(BJ) against ωB97M-V": {"on_each_member's_sign": {"agree": 3, "disagree": 0}, "on_each_pair's_order": {"agree": 3, "disagree": 0}, "mean_difference": 0.413, "mean_absolute_difference_as_percent_of_the_mean_size": 19.8, "mean_absolute_difference_in_changes_between_members_as_percent_of_their_mean_size": 5.3}, "r²SCAN-D4 against ωB97M-V": {"on_each_member's_sign": {"agree": 3, "disagree": 0}, "on_each_pair's_order": {"agree": 3, "disagree": 0}, "mean_difference": 0.45, "mean_absolute_difference_as_percent_of_the_mean_size": 21.6, "mean_absolute_difference_in_changes_between_members_as_percent_of_their_mean_size": 8.5}, "B2GP-PLYP-D3(BJ) against ωB97M-V": {"on_each_member's_sign": {"agree": 3, "disagree": 0}, "on_each_pair's_order": {"agree": 3, "disagree": 0}, "mean_difference": 0.237, "mean_absolute_difference_as_percent_of_the_mean_size": 11.3, "mean_absolute_difference_in_changes_between_members_as_percent_of_their_mean_size": 5.3}, "CCSD(T) against ωB97M-V": {"on_each_member's_sign": {"agree": 3, "disagree": 0}, "on_each_pair's_order": {"agree": 3, "disagree": 0}, "mean_difference": 0.0933, "mean_absolute_difference_as_percent_of_the_mean_size": 4.5, "mean_absolute_difference_in_changes_between_members_as_percent_of_their_mean_size": 5.3}}}, {"quantity": "the threshold at 0 K of dissociative ionisation, in eV", "methods_and_checks": ["A threshold is the least energy that an electron has to bring for the parts at rest, with no barrier or resonance calculated, and a negative one means that the step gives out energy. Single points in PySCF, in a triple-zeta basis with diffuse functions (quadruple zeta for CCSD(T)), on ωB97X-D3(BJ) structures, with a shared spin–orbit shift and, unless the value is vertical, zero-point energy. A member may never have been made. Each ion has the lowest form that any start reached. Other isomers weren't searched for, and may lie lower. The check that follows covers only the members that are marked as within it. On 16 measured thresholds of dissociative ionisation (of halomethanes, three hydrides and three carbonyls), ωB97M-V is off by a mean of 0.25 eV (2.1%), which passes the limit of 3% that was set beforehand, as do its trends."], "members": [{"member": "e⁻ + SiMe3 → SiMe2⁺ + CH3 + 2 e⁻", "ωB97M-V": 10.32, "PBE0-D3(BJ)": 10.4, "r²SCAN-D4": 10.28, "B2GP-PLYP-D3(BJ)": 10.32, "CCSD(T)": 10.49}, {"member": "e⁻ + SiMe2F → SiMeF⁺ + CH3 + 2 e⁻", "ωB97M-V": 11.01, "PBE0-D3(BJ)": 11.13, "r²SCAN-D4": 11.01, "B2GP-PLYP-D3(BJ)": 11.04, "CCSD(T)": 11.16}, {"member": "e⁻ + SiMeF2 → SiF2⁺ + CH3 + 2 e⁻", "ωB97M-V": 12.43, "PBE0-D3(BJ)": 12.56, "r²SCAN-D4": 12.38, "B2GP-PLYP-D3(BJ)": 12.43, "CCSD(T)": 12.52}], "agreement": {"margin": 0.05, "all methods": {"on_each_member's_sign": {"agree": 3, "disagree": 0}, "on_each_pair's_order": {"agree": 3, "disagree": 0}}, "PBE0-D3(BJ) against ωB97M-V": {"on_each_member's_sign": {"agree": 3, "disagree": 0}, "on_each_pair's_order": {"agree": 3, "disagree": 0}, "mean_difference": 0.11, "mean_absolute_difference_as_percent_of_the_mean_size": 1.0, "mean_absolute_difference_in_changes_between_members_as_percent_of_their_mean_size": 2.4}, "r²SCAN-D4 against ωB97M-V": {"on_each_member's_sign": {"agree": 3, "disagree": 0}, "on_each_pair's_order": {"agree": 3, "disagree": 0}, "mean_difference": -0.03, "mean_absolute_difference_as_percent_of_the_mean_size": 0.3, "mean_absolute_difference_in_changes_between_members_as_percent_of_their_mean_size": 2.4}, "B2GP-PLYP-D3(BJ) against ωB97M-V": {"on_each_member's_sign": {"agree": 3, "disagree": 0}, "on_each_pair's_order": {"agree": 3, "disagree": 0}, "mean_difference": 0.01, "mean_absolute_difference_as_percent_of_the_mean_size": 0.1, "mean_absolute_difference_in_changes_between_members_as_percent_of_their_mean_size": 1.4}, "CCSD(T) against ωB97M-V": {"on_each_member's_sign": {"agree": 3, "disagree": 0}, "on_each_pair's_order": {"agree": 3, "disagree": 0}, "mean_difference": 0.137, "mean_absolute_difference_as_percent_of_the_mean_size": 1.2, "mean_absolute_difference_in_changes_between_members_as_percent_of_their_mean_size": 3.8}}}, {"quantity": "the threshold at 0 K of dissociative attachment, with the electron on what remains, in eV", "methods_and_checks": ["A threshold is the least energy that an electron has to bring for the parts at rest, with no barrier or resonance calculated, and a negative one means that the step gives out energy. Single points in PySCF, in a triple-zeta basis with diffuse functions (quadruple zeta for CCSD(T)), on ωB97X-D3(BJ) structures, with a shared spin–orbit shift and, unless the value is vertical, zero-point energy. A member may never have been made. Each ion has the lowest form that any start reached. Other isomers weren't searched for, and may lie lower. Thresholds of attachment aren't checked against measurements."], "members": [{"member": "e⁻ + SiMe3 → SiMe2⁻ + CH3", "ωB97M-V": 2.25, "PBE0-D3(BJ)": 2.28, "r²SCAN-D4": 2.14, "B2GP-PLYP-D3(BJ)": 2.27, "CCSD(T)": 2.2}, {"member": "e⁻ + SiMe2F → SiMeF⁻ + CH3", "ωB97M-V": 1.95, "PBE0-D3(BJ)": 1.99, "r²SCAN-D4": 1.89, "B2GP-PLYP-D3(BJ)": 2.0, "CCSD(T)": 1.94}, {"member": "e⁻ + SiMeF2 → SiF2⁻ + CH3", "ωB97M-V": 1.44, "PBE0-D3(BJ)": 1.49, "r²SCAN-D4": 1.44, "B2GP-PLYP-D3(BJ)": 1.52, "CCSD(T)": 1.5}], "agreement": {"margin": 0.05, "all methods": {"on_each_member's_sign": {"agree": 3, "disagree": 0}, "on_each_pair's_order": {"agree": 3, "disagree": 0}}, "PBE0-D3(BJ) against ωB97M-V": {"on_each_member's_sign": {"agree": 3, "disagree": 0}, "on_each_pair's_order": {"agree": 3, "disagree": 0}, "mean_difference": 0.04, "mean_absolute_difference_as_percent_of_the_mean_size": 2.1, "mean_absolute_difference_in_changes_between_members_as_percent_of_their_mean_size": 2.5}, "r²SCAN-D4 against ωB97M-V": {"on_each_member's_sign": {"agree": 3, "disagree": 0}, "on_each_pair's_order": {"agree": 3, "disagree": 0}, "mean_difference": -0.0567, "mean_absolute_difference_as_percent_of_the_mean_size": 3.0, "mean_absolute_difference_in_changes_between_members_as_percent_of_their_mean_size": 13.6}, "B2GP-PLYP-D3(BJ) against ωB97M-V": {"on_each_member's_sign": {"agree": 3, "disagree": 0}, "on_each_pair's_order": {"agree": 3, "disagree": 0}, "mean_difference": 0.05, "mean_absolute_difference_as_percent_of_the_mean_size": 2.7, "mean_absolute_difference_in_changes_between_members_as_percent_of_their_mean_size": 7.4}, "CCSD(T) against ωB97M-V": {"on_each_member's_sign": {"agree": 3, "disagree": 0}, "on_each_pair's_order": {"agree": 3, "disagree": 0}, "mean_difference": 0.0, "mean_absolute_difference_as_percent_of_the_mean_size": 2.1, "mean_absolute_difference_in_changes_between_members_as_percent_of_their_mean_size": 13.6}}}]}